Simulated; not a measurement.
{"formula": "La2Zn5Al", "space_group": "Cmcm", "property": "optical response and colour of a metal", "method": {"name": "r²SCAN", "program": "dft", "known_error": "In our tests on 21 metals, its reflectance near 633 nm missed the measured one by 4 percentage points in the median, but by 19 to 28 in copper, TiN and AuAl₂, and in an earlier test by 38 in VN."}, "notes": ["The spectrum is that of independent particles, without local fields or spin–orbit coupling. The free electrons' damping isn't calculated, but taken as 0.1 eV. The transitions between bands are smeared by 0.1 eV, and their lifetimes, which would smooth peaks and dips, are left out.", "A reflectance is a flat surface's at normal incidence, and the colour is that of its mirror reflection in daylight. They and ε are means over polarisations. The film is free-standing and has that mean ε, and the sunlight is AM1.5G. The sphere is far smaller than the wavelength, and a value for a range is a mean over photon energy.", "r²SCAN misplaces the f levels of La, so the transitions from or to them are unreliable.", "The lowest plasmon is taken as the first energy at which ε₁ rises through zero with an ε₂ under 2, or under 5 if that zero is sharp. The strongest peak of energy loss can lie far higher. Over 8 eV ε₁ often grazes zero, so the plasmon can be many eV wide, and another zero could have counted. Its energy hasn't been tested against measurement."], "values": {"unscreened_plasma_energy_of_free_electrons_eV": 2.75, "least_unscreened_plasma_energy_over_polarisations_eV": 2.45, "polarisation_of_plasmon_and_onset": "along a", "lowest_plasmon_eV": 12.45, "interband_onset_eV": null, "reflectance_percent": {"450 nm": 58, "550 nm": 58, "633 nm": 56, "650 nm": 56}, "permittivity_at_633_nm": {"ε1": -2.3, "ε2": 20}, "interband_ε2": {"0.5 eV": 79, "0.75 eV": 54, "1 eV": 38, "1.25 eV": 32, "1.5 eV": 28, "2 eV": 20, "3 eV": 11, "5 eV": 8.3}, "plasmonic_quality_−ε1/ε2_at_633_nm": 0.11, "colour_CIELAB": {"L*": 81, "a*": 0, "b*": 0, "C*": 1}, "sunlight_absorbed_by_an_opaque_piece_percent": 39, "daylight_through_a_10_nm_film_percent": 22, "width_of_hyperbolic_range_eV": 0.0, "absorption_of_a_small_sphere_in_water_um2_per_um3": {"400 to 700 nm": 16, "700 to 1350 nm": 5.3}, "mean_interband_ε2_from_800_to_2500_nm": 43}, "structure": {"cell": {"a": 4.531, "b": 16.507, "c": 8.976}, "sites": [["La", "4a", 0, 0, 0], ["La", "4c", 0, 0.2096, 0.25], ["Zn", "4c", 0, 0.4054, 0.25], ["Zn", "8f", 0, 0.1834, 0.608], ["Zn", "8f", 0, 0.3494, 0.5171], ["Al", "4c", 0, 0.5605, 0.25]], "relaxed_in": "r²SCAN", "starting_structure": "a calculated one from the Alexandria database"}, "ground_state": {"method": "r²SCAN", "program": "dft", "energy_above_hull_meV_per_atom": 23, "magnetic_order": "none"}, "notes_on_the_results": {"notes": ["The free electrons' plasma energy is 2.75 eV (3.0 along a, 2.4 along b and 2.8 along c). The plasmon is given for light polarised along a, where the crystal conducts best. That polarisation's ε₁ first rises through zero at 1.42 eV, but with an ε₂ of 24 that is too damped to count as a plasmon. The lowest zero that is sharp, or has little loss, is the plasmon at 12.45 eV.", "Up to 8 eV, the mean ε₂ of the transitions between bands has a local peak of 9.7 at 4.3 eV. For light polarised along a, the ε₂ of the transitions between bands is already over 1 at 0.3 eV, the lowest energy that is looked at, so no onset is given. A clear window, in which it stays under 1 just above the plasmon, is looked for only where the plasmon lies under 5 eV.", "At 633 nm, by axis, ε is 2.0 + 22i along a, −12 + 22i along b and 3.7 + 17i along c. Depending on the polarisation, it reflects 54% along a, 68% along b and 48% along c, a contrast of 20 points.", "Between 0.5 and 5 eV, a small sphere of it in water absorbs with its most prominent peak at 3.48 eV, where its cross-section for each volume is 55 μm² per μm³ and ε is −3.8 + 5.7i for the polarisation that absorbs most. The sphere's plasmon needs ε₁ near −3.5 and a small ε₂.", "From 3.56 eV to 4.28 eV, ε₁ is negative for one polarisation and positive for another, and that is the widest of several such stretches. But to count as hyperbolic it has to be larger in size than ε₂ in both, and no such range is 0.05 eV wide. Within that stretch it comes nearest at 4.08 eV, where ε is 2.0 + 9.8i along a, −1.8 + 6.8i along b and 0.00 + 10i along c."]}, "run_times": {"this_property": ["r²SCAN single point with independent-particle optics (16 atoms, 192 k-points, 96-point k-mesh for the optics, 231 bands, k·p interpolation between the k-points): 60 s on 16 vCPUs (AMD EPYC)."]}}